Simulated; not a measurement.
{"formula": "KFe(CO3)2", "space_group": "R-3", "property": "electric field gradients and quadrupole couplings", "method": {"name": "r²SCAN+U (U = 2.5 eV on Fe)", "program": "dft", "known_error": "In our tests on 74 crystals, none a known magnet or with a U, 83 quadrupole couplings lay typically 10% from the measured ones, but small ones can be far off, and in four salts with nearly degenerate d orbitals Fe's Mössbauer splittings were mostly 1.6 to 3 times too large."}, "notes": ["The gradients are for atoms at rest. Vzz is the tensor's principal value of largest size. A coupling is the size of eQVzz/h, for the isotope's tabulated quadrupole moment Q (Stone, IAEA, INDC(NDS)-0833, 2021).", "The gradients are those of the magnetic state, whose order, uneven filling of the orbitals or slight distortion can give a site a gradient or an asymmetry that the structure's symmetry forbids. Where it makes a site's atoms differ, the largest is given. An NQR line leaves out the hyperfine field of that order, which would split it.", "The remaining notes are on the crystal's structure and ground state.", "A non-collinear magnetic order, of which none was calculated, may be lower.", "In our tests on oxides, the gap in r²SCAN with a U missed measured ones by 0.5 eV on average, and was about as often too wide as too narrow.", "r²SCAN+U can choose the wrong magnetic order, or give one to a crystal that really has none."], "caution": "Some of these results are doubtful; see the notes after them.", "values": {"sites": {"K": {"Vzz_1e21_V_per_m2": -2.71, "asymmetry": 0.0, "Vzz_axis": "along c", "isotope": "39K", "quadrupole_coupling_size_MHz": 3.94, "highest_NQR_line_MHz": 1.97}, "Fe": {"Vzz_1e21_V_per_m2": 1.14, "asymmetry": 0.04}, "C": {"Vzz_1e21_V_per_m2": 2.99, "asymmetry": 0.0}, "O": {"Vzz_1e21_V_per_m2": 12.5, "asymmetry": 0.95, "isotope": "17O", "quadrupole_coupling_size_MHz": 7.75, "highest_NQR_line_MHz": 2.07}}}, "structure": {"cell": {"a": 4.845, "c": 18.02}, "sites": [["K", "3a", 0, 0, 0], ["Fe", "3b", 0, 0, 0.5], ["C", "6c", 0, 0, 0.2294], ["O", "18f", 0.0455, 0.4331, 0.8979]], "relaxed_in": "r²SCAN+U (U = 2.5 eV on Fe)", "starting_structure": "a calculated one from the Alexandria database"}, "ground_state": {"method": "r²SCAN+U", "program": "dft", "energy_above_hull_meV_per_atom": 0, "magnetic_order": "antiferromagnetic"}, "notes_on_the_results": {"notes": ["Where the asymmetry is near 1, Vzz's sign and axis say little."]}, "run_times": {"this_property": ["r²SCAN+U single point with electric field gradients (20 atoms, 196 k-points, spin-polarised): 30 s on 16 vCPUs (Intel Xeon)."]}}